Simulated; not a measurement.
{"formula": "BaCoF5", "space_group": "C2/m", "property": "altermagnetism and spin splitting", "method": {"name": "r²SCAN+U (U = 2.3 eV on Co)", "program": "dft", "known_error": "Its classing of a given order agreed with a second analysis for all 137 antiferromagnets in our tests, so it is as sure as the calculated order and structure."}, "notes": ["The remaining notes are on the crystal's structure and ground state.", "In our tests on five chlorides and bromides, the gap in r²SCAN with a U was up to 1.5 eV too narrow. We have tested no fluoride, whose gap may be several eV too narrow.", "r²SCAN+U can choose the wrong magnetic order, or give one to a crystal that really has none.", "With a U, an order of the d orbitals can distort a crystal far more than it really does."], "caution": "The crystal's structure or ground state is in some doubt; see the notes after the results.", "structure": {"cell": {"a": 8.624, "b": 4.048, "c": 5.867, "beta": 109.99}, "sites": [["Ba", "2a", 0, 0, 0], ["Co", "2d", 0, 0.5, 0.5], ["F", "2c", 0, 0, 0.5], ["F", "4i", 0.3388, 0, 0.1737], ["F", "4i", 0.3549, 0, 0.666]], "relaxed_in": "r²SCAN+U (U = 2.3 eV on Co)", "starting_structure": "a calculated one from the Alexandria database"}, "values": {"is_altermagnet": false, "largest_spin_moment_within_a_sphere_μB": 3.08}, "ground_state": {"method": "r²SCAN+U", "program": "dft", "energy_above_hull_meV_per_atom": 36, "magnetic_order": "antiferromagnetic"}, "notes_on_the_results": {"notes": ["In the calculated order, spins are opposed in all of the Co–Co pairs at 4.05 Å and in half at 4.76 Å. The real crystal's pattern can be another.", "It isn't an altermagnet, since a translation takes one spin's atoms to the other's, which makes the two spins' bands the same at every k-point. None of the orders that were searched is one.", "The remaining notes are on the crystal's structure and ground state.", "The crystal's relaxation began in space group C2/c with 14 atoms in the primitive cell, and ended within 0.03 Å of the higher symmetry of space group C2/m.", "The crystal lies 36 meV per atom above another structure of this formula, one built by analogy with a form of BaMnF₅, in space group P2_12_12_1."]}}